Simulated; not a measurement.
{"formula": "BaMoO4", "space_group": "I4_1/a", "property": "the elastic constants, and the bulk, shear and Young's moduli", "method": {"name": "small strains, starting from the crystal as relaxed in vdW-DF-cx", "program": "VASP 6.6.1", "run_in": "vdW-DF-cx", "as_run": ["VASP strained the relaxed crystal, in vdW-DF-cx."], "in_general": "The cell is strained slightly along each independent direction, its atoms are relaxed, and the elastic constants are read from the stresses, in the ground state's own method and magnetic order. The moduli are Hill's means for a dense polycrystal at 0 K. They say how a perfect crystal gives at first, and nothing of when it yields or breaks. Our DFT code, VASP or ABINIT gives the forces and stresses, and our own scripts fit the constants to them. Outside our DFT code they also relax the atoms, and they correct VASP's stress for its cutoff."}, "notes": ["VASP strained the relaxed crystal, in vdW-DF-cx."], "structure": {"origin_choice": 2, "cell": {"a": 5.585, "c": 12.694}, "sites": [["Ba", "4a", 0, 0.25, 0.125], ["Mo", "4b", 0, 0.25, 0.625], ["O", "16f", 0.1232, 0.0161, 0.7032]], "relaxed_in": "vdW-DF-cx", "starting_structure": "a measured one from the Crystallography Open Database"}, "values": {"bulk_modulus_in_GPa": 63, "shear_modulus_in_GPa": 25, "Young's_modulus_in_GPa": 67}, "notes_on_the_results": {"notes": ["Elastic constants in GPa (atoms relaxed under strains of about 1%, x along a and y in the plane of a and b): C₁₁ = 96.7, C₁₂ = 56.6, C₁₃ = 44.2, C₃₃ = 84.4, C₄₄ = 28.3, C₆₆ = 34.8, C₁₆ = −11.6.", "A polycrystal, by Hill's mean: bulk modulus 62.6 GPa, shear modulus 25.4 GPa, Young's modulus 67.2 GPa, Poisson's ratio 0.32."]}, "run_times": {"this_calculation": ["The learned potential PET-OMat, finite-difference Hessian to precondition DFT's relaxation, 5 runs (12 atoms): 8 to 10 s each on 4 vCPUs (Intel Xeon), summing to 45 s.", "VASP, vdW-DF-cx relaxation in a fixed cell for the elastic constants, 5 runs (12 atoms, 128 k-points): from 83 s (1 step) to 11 min (4 steps) on 16 vCPUs (Intel Xeon), summing to 32 min.", "Together these used 8.6 vCPU-hours."]}}